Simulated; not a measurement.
{"series": "On surfaces of AlF₃, Ga(NMe₂)₃ hands one NMe₂ to a metal atom, and leaves with one of the surface's halogen atoms", "what_changes": "the face or the site", "about": "These values are gathered from the members' own records, and the series may have further members that aren't given here. A pair of members is compared in the methods that have both. The methods disagree on it if two put it in opposite orders, each by more than any stated margin, and it's otherwise too close to tell if one is within that margin. Signs are counted likewise. A percentage is null where the mean size is within the margin. Agreement between methods doesn't show that they're right.", "quantities": [{"quantity": "the adsorption energy, in eV", "methods_and_checks": ["A model of a step in thermal atomic layer etching. Materials and reagents are varied systematically, so this pair needn't be a known or workable etch. A star marks what is bound to the surface. Each gas is the one written molecule, though some would condense or form dimers, as those of Al and Ga do strongly. Plane-wave PAW DFT on slabs in the DFT code, with no zero-point terms. A learned potential proposed the structures, r²SCAN+rVV10 converged them, and any other method is a single point on those. This sort missed our check against the temperatures at which chlorosilanes begin to exchange Cl for F on fluoride powders, which tests only an order. Over 14 cases, the path's highest point over the free reagent in r²SCAN+rVV10 put 16 of 22 like pairs (73%) in the measured order, where the mark was 75% and chance gives 50%. No other reagent or sort of surface was tested. Si(CH₃)₄, which doesn't react, lay above SiCl₄ on 5 of the 5 fluorides that have both values, where the mark was 5 of 6. No single step's measured barrier was found. RPBE has no dispersion term, so can put a state that dispersion binds, as it does a large adsorbed molecule, far too high. The methods' agreement is therefore also counted without it. A search with twice the effort and another seed led DFT to a highest saddle or a product over 0.1 eV lower in 8 of 28 repeated cases (by up to 1.19 eV), and to another sort of outcome in 3. On bare oxides alone, it found a lower one in 4 of 7. "], "members": [{"member": "α-AlF₃(01-12) at its fivefold site", "note": "F* + Ga(NMe₂)₃ → NMe₂* + GaF(NMe₂)₂. NMe₂ is dimethylamide. The gas is bound as an adduct, by its Ga to the surface's F. Its own record lists a doubt.", "r²SCAN+rVV10": -3.5, "HSE06-D3(BJ)": -3.15, "rev-vdW-DF2": -2.87, "RPBE": -0.49}, {"member": "α-AlF₃(01-12) at its sixfold site", "note": "F* + Ga(NMe₂)₃ → NMe₂* + GaF(NMe₂)₂. NMe₂ is dimethylamide. The gas is bound as an adduct, by its Ga to the surface's F. Its own record lists a doubt.", "r²SCAN+rVV10": -3.5, "HSE06-D3(BJ)": -3.15, "rev-vdW-DF2": -2.86, "RPBE": -0.48, "ωB97M-V": -3.46}, {"member": "α-AlF₃(01-12) with one added AlF₃ unit", "note": "F* + Ga(NMe₂)₃ → NMe₂* + GaF(NMe₂)₂. NMe₂ is dimethylamide. The gas is bound as an adduct, by its Ga to the surface's F. Its own record lists a doubt.", "r²SCAN+rVV10": -3.43, "HSE06-D3(BJ)": -3.07, "rev-vdW-DF2": -2.72, "RPBE": -0.26, "ωB97M-V": -3.39}], "agreement": {"margin": 0.03, "all methods but RPBE": {"on_each_member's_sign": {"agree": 3, "disagree": 0}, "on_each_pair's_order": {"agree": 2, "disagree": 0, "too_close_to_tell": 1}}, "all methods": {"on_each_member's_sign": {"agree": 3, "disagree": 0}, "on_each_pair's_order": {"agree": 2, "disagree": 0, "too_close_to_tell": 1}}, "HSE06-D3(BJ) against r²SCAN+rVV10": {"on_each_member's_sign": {"agree": 3, "disagree": 0}, "on_each_pair's_order": {"agree": 2, "disagree": 0, "too_close_to_tell": 1}, "mean_difference": 0.353, "mean_absolute_difference_as_percent_of_the_mean_size": 10.2, "mean_absolute_difference_in_changes_between_members_as_percent_of_their_mean_size": 14.3}, "rev-vdW-DF2 against r²SCAN+rVV10": {"on_each_member's_sign": {"agree": 3, "disagree": 0}, "on_each_pair's_order": {"agree": 2, "disagree": 0, "too_close_to_tell": 1}, "mean_difference": 0.66, "mean_absolute_difference_as_percent_of_the_mean_size": 19.0, "mean_absolute_difference_in_changes_between_members_as_percent_of_their_mean_size": 114.3}, "ωB97M-V against r²SCAN+rVV10": {"on_each_member's_sign": {"agree": 2, "disagree": 0}, "on_each_pair's_order": {"agree": 1, "disagree": 0}, "mean_difference": 0.04, "mean_absolute_difference_as_percent_of_the_mean_size": 1.2, "mean_absolute_difference_in_changes_between_members_as_percent_of_their_mean_size": 0.0}, "RPBE against r²SCAN+rVV10": {"on_each_member's_sign": {"agree": 3, "disagree": 0}, "on_each_pair's_order": {"agree": 2, "disagree": 0, "too_close_to_tell": 1}, "mean_difference": 3.07, "mean_absolute_difference_as_percent_of_the_mean_size": 88.2, "mean_absolute_difference_in_changes_between_members_as_percent_of_their_mean_size": 228.6}}}, {"quantity": "the reaction energy, in eV", "methods_and_checks": ["A model of a step in thermal atomic layer etching. Materials and reagents are varied systematically, so this pair needn't be a known or workable etch. A star marks what is bound to the surface. Each gas is the one written molecule, though some would condense or form dimers, as those of Al and Ga do strongly. Plane-wave PAW DFT on slabs in the DFT code, with no zero-point terms. A learned potential proposed the structures, r²SCAN+rVV10 converged them, and any other method is a single point on those. This sort missed our check against the temperatures at which chlorosilanes begin to exchange Cl for F on fluoride powders, which tests only an order. Over 14 cases, the path's highest point over the free reagent in r²SCAN+rVV10 put 16 of 22 like pairs (73%) in the measured order, where the mark was 75% and chance gives 50%. No other reagent or sort of surface was tested. Si(CH₃)₄, which doesn't react, lay above SiCl₄ on 5 of the 5 fluorides that have both values, where the mark was 5 of 6. No single step's measured barrier was found. RPBE has no dispersion term, so can put a state that dispersion binds, as it does a large adsorbed molecule, far too high. The methods' agreement is therefore also counted without it. A search with twice the effort and another seed led DFT to a highest saddle or a product over 0.1 eV lower in 8 of 28 repeated cases (by up to 1.19 eV), and to another sort of outcome in 3. On bare oxides alone, it found a lower one in 4 of 7. "], "members": [{"member": "α-AlF₃(01-12) at its fivefold site", "note": "F* + Ga(NMe₂)₃ → NMe₂* + GaF(NMe₂)₂. NMe₂ is dimethylamide. The surface after is in the lowest form that was found with the ligand on that atom, and not the path's own. Its own record lists a doubt.", "r²SCAN+rVV10": 0.49, "rev-vdW-DF2": 0.47, "RPBE": 0.94, "HSE06-D3(BJ)": 0.54, "ωB97M-V": 0.43}, {"member": "α-AlF₃(01-12) at its sixfold site", "note": "F* + Ga(NMe₂)₃ → NMe₂* + GaF(NMe₂)₂. NMe₂ is dimethylamide. The surface after is in the lowest form that was found with the ligand on that atom, and not the path's own. Its own record lists a doubt.", "r²SCAN+rVV10": 0.37, "rev-vdW-DF2": 0.41, "RPBE": 0.81, "HSE06-D3(BJ)": 0.45, "ωB97M-V": 0.43}, {"member": "α-AlF₃(01-12) with one added AlF₃ unit", "note": "F* + Ga(NMe₂)₃ → NMe₂* + GaF(NMe₂)₂. NMe₂ is dimethylamide. The surface after is in the lowest form that was found with the ligand on that atom, and not the path's own. Its own record lists a doubt.", "r²SCAN+rVV10": -0.37, "rev-vdW-DF2": -0.37, "RPBE": 0.02, "HSE06-D3(BJ)": -0.37, "ωB97M-V": -0.42}], "agreement": {"margin": 0.03, "all methods but RPBE": {"on_each_member's_sign": {"agree": 3, "disagree": 0}, "on_each_pair's_order": {"agree": 2, "disagree": 0, "too_close_to_tell": 1}}, "all methods": {"on_each_member's_sign": {"agree": 2, "disagree": 0, "too_close_to_tell": 1}, "on_each_pair's_order": {"agree": 2, "disagree": 0, "too_close_to_tell": 1}}, "rev-vdW-DF2 against r²SCAN+rVV10": {"on_each_member's_sign": {"agree": 3, "disagree": 0}, "on_each_pair's_order": {"agree": 3, "disagree": 0}, "mean_difference": 0.00667, "mean_absolute_difference_as_percent_of_the_mean_size": 4.9, "mean_absolute_difference_in_changes_between_members_as_percent_of_their_mean_size": 7.0}, "HSE06-D3(BJ) against r²SCAN+rVV10": {"on_each_member's_sign": {"agree": 3, "disagree": 0}, "on_each_pair's_order": {"agree": 3, "disagree": 0}, "mean_difference": 0.0433, "mean_absolute_difference_as_percent_of_the_mean_size": 10.6, "mean_absolute_difference_in_changes_between_members_as_percent_of_their_mean_size": 9.3}, "ωB97M-V against r²SCAN+rVV10": {"on_each_member's_sign": {"agree": 3, "disagree": 0}, "on_each_pair's_order": {"agree": 2, "disagree": 0, "too_close_to_tell": 1}, "mean_difference": -0.0167, "mean_absolute_difference_as_percent_of_the_mean_size": 13.8, "mean_absolute_difference_in_changes_between_members_as_percent_of_their_mean_size": 14.0}, "RPBE against r²SCAN+rVV10": {"on_each_member's_sign": {"agree": 2, "disagree": 0, "too_close_to_tell": 1}, "on_each_pair's_order": {"agree": 3, "disagree": 0}, "mean_difference": 0.427, "mean_absolute_difference_as_percent_of_the_mean_size": 104.1, "mean_absolute_difference_in_changes_between_members_as_percent_of_their_mean_size": 7.0}}}]}